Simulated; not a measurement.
{"formula": "CsNbMoO6", "space_group": "P3", "property": "spin–orbit splittings at the band edges", "method": {"name": "r²SCAN with spin–orbit coupling", "program": "dft", "known_error": "In our tests on 11 semiconductors with no atom heavier than tellurium, r²SCAN's split-off energies were typically 5% under the measured ones (in Carrier and Wei, arXiv:cond-mat/0403409), while its gaps are usually too narrow, and its spin splittings have had only one test against measurement (Sakano et al., arXiv:1205.3005)."}, "notes": ["The bands, and so the gap, were made self-consistent with spin–orbit coupling, with no atom moved.", "Coordinates of k are in the reciprocal axes of the conventional cell.", "The remaining notes are on the crystal's structure and ground state.", "In a wide-gap oxide of Ti, V, Nb, Ta, Mo or W, the gap in r²SCAN is typically 0 to 15% below the measured edge of absorption, by our tests."], "caution": "The crystal's structure or ground state is in some doubt; see the notes after the results.", "structure": {"cell": {"a": 5.306, "c": 6.622}, "sites": [["Cs", "1a", 0, 0, 0], ["Nb", "1b", "1/3", "2/3", 0.4523], ["Mo", "1c", "2/3", "1/3", 0.5344], ["O", "3d", 0.4083, 0.0041, 0.6645], ["O", "3d", 0.414, 0.3986, 0.3273]], "relaxed_in": "r²SCAN", "starting_structure": "a calculated one from the Alexandria database"}, "values": {"r²SCAN_gap_without_the_coupling_eV": 3.47, "r²SCAN_gap_with_the_coupling_eV": 3.44, "valence_top_at": "Γ", "conduction_bottom_at": "near k = (0.33, 0.33, 0.17)", "valence_spin_splitting_meV": 0, "valence_spin_splitting_coefficient_α_eV_Å": "under 0.05", "conduction_spin_splitting_meV": 47}, "ground_state": {"method": "r²SCAN", "program": "dft", "energy_above_hull_meV_per_atom": 74, "magnetic_order": "none"}, "notes_on_the_results": {"notes": ["Without the coupling, neither edge is a threefold level that lies clear of the other bands, so no split-off energy is given.", "Spins at the valence edge: the band's two branches lie within 1 meV of each other. Near Γ they have no splitting that is linear in k, or one with a coefficient under 0.05 eV Å. The fit gives about 0.025, which is too small to be resolved here.", "Spins at the conduction edge: the band's two branches lie 47 meV apart, with their spins along [0 0 1]. The edge is a valley away from the k-points at which time reversal makes them meet, so it has no linear coefficient. Of such points the band comes nearest to the edge at L, 52 meV higher, near which its branches part by 2αk, with α of 0.13 eV Å roughly along [3 −2 0] and next to nothing across it.", "The remaining notes are on the crystal's structure and ground state.", "The crystal lies 74 meV per atom above another structure of this formula, one from our own calculations in space group Cc."]}, "run_times": {"this_property": ["r²SCAN+SOC single point with band energies (9 atoms, 72 k-points, with a search for the band edges over many further k-points): 33 s on 16 vCPUs (Intel Xeon)."]}}